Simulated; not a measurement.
{"formula": "Sc3AuIn2", "space_group": "P4/mmm", "property": "relaxed structure and formation energy", "method": {"name": "r²SCAN", "program": "our DFT code", "known_error": "On alloys and other crystals with few anions or none in our tests, it missed measured formation enthalpies by 0.05 eV per atom and volumes by 1.5% on average. Its competing phases and elements may have used any of our builds. Put on one zero, their energies agreed within 0.13 meV per atom in nine of ten, but about one magnetic run in fifty ended in another state."}, "notes": ["A learned potential took the relaxation's first steps, and DFT finished it. No distortion of lower symmetry was looked for, except any that an order of spins or orbitals brings, so the crystal may be unstable against one.", "The values with spin–orbit coupling rest on a further run, with no atom moved and the spins started along c. All the others leave it out. In our tests on six compounds, our DFT code and VASP differed by 0.01 eV per atom on average in the coupling's effect on the formation energy.", "The hull is built from a list of measured and predicted phases of these elements, in the same method. Most of those were relaxed by a learned potential and then loosely by DFT, which in a few left the potential's cell as it was.", "In our tests the cohesive energies of 22 transition metals missed by 0.4 eV per atom on average, and a compound carries its elements' errors in proportion.", "The states at the Fermi level are averaged over about 0.1 eV.", "A label such as Sc1 counts that element's sites, in the structure's order.", "The formation energy is relative to hcp Sc (ferromagnetic in r²SCAN, unlike the real metal; the moments lower that metal by about 40 meV per Sc atom), fcc Au and tetragonal In.", "Our list of phases has no other structure of this formula, so none was compared.", "r²SCAN can give a metal moments that are too large, or that the real one lacks, and can choose the wrong order."], "caution": "Some of these results are doubtful; see the notes after them.", "structure": {"cell": {"a": 3.331, "c": 11.595}, "sites": [["Sc", "1a", 0, 0, 0], ["Sc", "2g", 0, 0, 0.3522], ["Au", "1d", 0.5, 0.5, 0.5], ["In", "2h", 0.5, 0.5, 0.1767]], "relaxed_in": "r²SCAN", "before_relaxation": {"source": "a calculated one from the Alexandria database", "space_group": "P4/mmm", "cell": {"a": 3.354, "c": 11.583}, "sites": [["Sc", "1a", 0, 0, 0], ["Sc", "2g", 0, 0, 0.3522], ["Au", "1d", 0.5, 0.5, 0.5], ["In", "2h", 0.5, 0.5, 0.1758]]}}, "values": {"formation_energy_eV_per_atom": -0.637, "energy_above_hull_meV_per_atom": 30, "cohesive_energy_eV_per_atom": 4.02, "band_gap_eV": 0.0, "states_at_fermi_level_per_eV_per_atom": 0.6, "unenhanced_sommerfeld_coefficient_mJ_per_K2_per_mol_of_atoms": 1.41, "density_g_per_cm3": 7.25, "volume_Å3_per_atom": 21.44, "magnetic_order": "antiferromagnetic", "kind_of_order_is_decided_in_this_method": false, "net_moment_μB_per_formula_unit": 0.0, "formation_energy_with_spin_orbit_eV_per_atom": -0.65, "band_gap_with_spin_orbit_eV": 0.0, "states_at_fermi_level_with_spin_orbit_per_eV_per_atom": 0.63, "dimensions_of_bonding": 3, "is_polar": false, "nearest_neighbours_Å": {"Sc–Au": 2.91, "Sc–In": 3.11}, "neighbours": {"Sc1": "8 In at 3.12 Å and 4 Sc at 3.33 Å [cuboctahedron]", "Sc2": "4 Au at 2.91 Å, 4 In at 3.11 Å and 5 Sc (4 at 3.33 and 1 at 3.43 Å)", "Au": "8 Sc at 2.91 Å and 4 Au at 3.33 Å", "In": "8 Sc (4 at 3.11 and 4 at 3.12 Å) and 4 In at 3.33 Å"}, "shortest_distances_of_other_pairs_Å": {"Au–In": 3.75}, "lowest_mixture_of_other_formulas": [{"formula": "Sc5Au2In4", "space_group": "Pbam", "share_of_atoms": 0.611, "formation_energy_eV_per_atom": -0.695, "structure_is_by_analogy": true}, {"formula": "ScIn", "space_group": "P4/mmm", "share_of_atoms": 0.222, "formation_energy_eV_per_atom": -0.556, "structure_is_from": "the Materials Project"}, {"formula": "Sc2Au", "space_group": "Pnma", "share_of_atoms": 0.167, "formation_energy_eV_per_atom": -0.715, "structure_is_from": "the Materials Project"}], "energy_above_that_mixture_meV_per_atom": 30}, "notes_on_the_results": {"notes": ["The relaxed crystal is itself among the listed phases, one from Alexandria.", "The magnetic order is undecided, since the lowest states are too close to rank with confidence."]}, "run_times": {"relaxation_and_ground_state": ["The learned potential PET-MAD, first guess at the structure, which DFT may not use (6 atoms): 23 s on 4 vCPUs (Intel Xeon).", "Our DFT code, r²SCAN single point, 9 runs: from 6 s (6 atoms, 256 k-points, light settings) to 49 s (12 atoms, 128 k-points, spin-polarised, light settings) on 4 vCPUs, summing to 3.8 min.", "Our DFT code, r²SCAN single point, 2 runs (spin-polarised): 18 s (12 atoms, 484 k-points) and 37 s (24 atoms, 98 k-points, light settings) on 16 vCPUs (AMD EPYC).", "Our DFT code, r²SCAN relaxation, 4 runs (spin-polarised, 5 steps): from 13 s (6 atoms, 288 k-points) to 36 s (12 atoms, 484 k-points) on 16 vCPUs, summing to 98 s.", "Our DFT code, r²SCAN single point, 2 runs (12 atoms, 128 k-points, spin-polarised, light settings): 21 to 23 s each on 4 vCPUs (AMD EPYC).", "Our DFT code, r²SCAN single point with band energies (12 atoms, 484 k-points, bands at 100 k-points, spin-polarised): 26 s on 16 vCPUs (AMD EPYC).", "Our DFT code, r²SCAN single point with density of states (12 atoms, 98 k-points, 784-point k-mesh for the density of states, spin-polarised): 20 s on 16 vCPUs (AMD EPYC).", "Our DFT code, r²SCAN+SOC single point with density of states (12 atoms, 98 k-points, 784-point k-mesh for the density of states): 61 s on 16 vCPUs (AMD EPYC).", "Together these used 89 vCPU-minutes."]}}